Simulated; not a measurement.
{"formula": "Cs2MgCdBr6", "space_group": "R-3m", "property": "refractive index and optical absorption", "method": {"name": "r²SCAN+rVV10 by independent particles, moved to HSE06's gap, without excitons, local fields, phonons or spin–orbit coupling", "program": "dft", "known_error": "In our tests on 54 crystals with direct gaps over 1.2 eV, it missed the refractive index measured below the gap by 3% on average, while Abbe numbers were about a quarter too high, and absorption near the edge was often only half the measured."}, "notes": ["The onsets share the error of HSE06's gap. In our tests on 31 oxides and halides of Zn, Cd, Ga, In, Ge, Sn or Sb, HSE06's gap was nearly always narrower than the measured one, by 0.55 eV on average.", "The remaining notes are on the crystal's structure and ground state.", "The gap of a halide in r²SCAN+rVV10 is typically 25 to 35% too narrow, by our tests."], "caution": "Some of these results are doubtful; see the notes after them.", "structure": {"cell": {"a": 7.65, "c": 38.411}, "sites": [["Cs", "6c", 0, 0, 0.1245], ["Cs", "6c", 0, 0, 0.2911], ["Mg", "3a", 0, 0, 0], ["Mg", "3b", 0, 0, 0.5], ["Cd", "6c", 0, 0, 0.4139], ["Br", "18h", 0.1634, 0.8366, 0.4588], ["Br", "18h", 0.163, 0.837, 0.0401]], "relaxed_in": "r²SCAN+rVV10", "starting_structure": "a calculated one from the Alexandria database"}, "values": {"refractive_index_at_long_wavelengths": 1.83, "electronic_permittivity": 3.36, "refractive_index_at_589_nm": 1.87, "refractive_index_at_589_nm_by_polarisation": {"across c": 1.87, "along c": 1.88}, "birefringence_at_long_wavelengths": 0.005, "birefringence_at_589_nm": 0.005, "abbe_number": 29, "onset_of_direct_absorption_at_1_per_μm_eV": 3.99, "onset_above_band_gap_eV": 0.33, "onset_of_direct_absorption_at_10_per_μm_eV": 5.26, "direct_absorption_at_589_nm_per_μm": 0, "efficiency_of_an_ideal_solar_cell_0.5_μm_thick_by_direct_absorption_percent": 0.0}, "ground_state": {"method": "r²SCAN+rVV10", "program": "dft", "energy_above_hull_meV_per_atom": 12, "magnetic_order": "none"}, "notes_on_the_results": {"notes": ["Every transition is moved up by 0.59 eV, which makes the least direct gap 3.66 eV, as in HSE06. That is also its band gap.", "The transition across r²SCAN+rVV10's least direct gap, at Γ, is forbidden or nearly so: its Kane energy 2|p|²/m is under 0.01 eV. The first transition at that point whose mean Kane energy is 1 eV or more lies 0.32 eV higher.", "Direct absorption that is under 1 per μm, but can still matter in a thick piece, begins at the least direct gap of 3.66 eV.", "Some polarisation reaches 1 per μm at 3.97 eV, and at 4.08 eV all of them do, a spread of 0.11 eV. By axis, it is first reached at 3.97 eV across c and 4.08 eV along c.", "Up to 11 eV, the mean ε₂, smoothed by 0.1 eV, has peaks of 0.82 at 5.7 eV, 4.5 at 7.1 eV and 5.2 at 8.2 eV.", "Spin–orbit coupling, which is left out, narrows the band gap by 0.07 eV, and may move the onsets by as much."]}, "run_times": {"this_property": ["HSE06 single point with band energies (20 atoms, 16 k-points, bands at 2 k-points): 57 s on 16 vCPUs (Intel Xeon).", "r²SCAN+rVV10 single point with independent-particle optics (20 atoms, 32 k-points, 202 bands, k·p interpolation between the k-points): 2.3 min on 4 vCPUs (Intel Xeon).", "r²SCAN+rVV10 single point with independent-particle optics (20 atoms, 32 k-points, 1 k-point for the optics, 46 empty bands): 83 s on 4 vCPUs (Intel Xeon).", "Together these used 30 vCPU-minutes."]}}